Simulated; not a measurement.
{"formula": "Ta2RhC", "space_group": "R-3m", "property": "electric field gradients and quadrupole couplings", "method": {"name": "r²SCAN", "program": "dft", "known_error": "In our tests on 74 crystals, 83 quadrupole couplings of various elements lay typically 10% from the measured ones, and within 25% four times in five, though small ones can be far off."}, "notes": ["The gradients are for atoms at rest. Vzz is the tensor's principal value of largest size. A coupling is the size of eQVzz/h, for the isotope's tabulated quadrupole moment Q (Stone, IAEA, INDC(NDS)-0833, 2021).", "Spin–orbit coupling is left out, which can move the gradients at and beside Ta. In our tests it moved some heavy elements' by next to nothing, and Bi's in Bi₂Se₃ by over half."], "caution": "Some of these results are doubtful; see the notes after them.", "structure": {"cell": {"a": 3.067, "c": 20.349}, "sites": [["Ta", "6c", 0, 0, 0.2283], ["Rh", "3a", 0, 0, 0], ["C", "3b", 0, 0, 0.5]], "relaxed_in": "r²SCAN", "starting_structure": "a calculated one from the Alexandria database"}, "values": {"sites": {"Ta": {"Vzz_1e21_V_per_m2": 2.22, "asymmetry": 0.0, "Vzz_axis": "along c", "isotope": "181Ta", "quadrupole_coupling_size_MHz": 170, "highest_NQR_line_MHz": 36.4}, "Rh": {"Vzz_1e21_V_per_m2": -0.93, "asymmetry": 0.0}, "C": {"Vzz_1e21_V_per_m2": 0.14, "asymmetry": 0.0}}}, "ground_state": {"method": "r²SCAN", "program": "dft", "energy_above_hull_meV_per_atom": 114, "magnetic_order": "none"}, "notes_on_the_results": {"notes": ["By Löwdin's projections, Ta's d orbitals hold 3.85 electrons, and dxy + dx²−y² − (dxz + dyz)/2 − dz² is +0.07, with z along the axis of Vzz. These counts move charge from anions to cations, so they compare only between sites with like neighbours, and to about 0.03 electron. A positive imbalance makes Vzz more positive, but uneven p orbitals, which aren't counted, often outweigh it.", "At Rh and C, a coarser mesh of k-points may change the gradient by up to a quarter, or by 0.04 × 10²¹ V/m² where it is small."]}, "run_times": {"this_property": ["r²SCAN single point with electric field gradients (4 atoms, 21,168 k-points): 19 s on 16 vCPUs (Intel Xeon).", "r²SCAN single point with electric field gradients (4 atoms, 7,744 k-points): 37 s on 4 vCPUs (Intel Xeon).", "r²SCAN single point (4 atoms, 4,624 k-points): 35 s on 4 vCPUs (Intel Xeon).", "Together these used 9.9 vCPU-minutes."]}}